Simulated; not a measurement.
{"formula": "MgIn2S4", "space_group": "Imma", "property": "the gap, split-off energies, and Rashba and valley splittings of an insulator", "method": {"name": "a study of the band edges with spin–orbit coupling, starting from the crystal as relaxed in r²SCAN", "program": "dft", "settings": {"functional": "r2SCAN"}, "run_in": "r²SCAN with spin–orbit coupling", "as_run": ["The DFT code calculated the crystal again in r²SCAN with spin–orbit coupling, self-consistently and with no atom moved."], "in_general": "The DFT code finds the band edges self-consistently with spin–orbit coupling, on the ground state's structure. A Rashba or other linear coefficient is half the slope at which the spins' branches part, from where time reversal joins them. In r²SCAN, split-off energies lie typically 5% under the measurements in Carrier and Wei (arXiv:cond-mat/0403409). One giant Rashba splitting matches Sakano's photoemission (arXiv:1205.3005). The gaps are too narrow. The DFT code gives the levels and spins. Our own scripts take their differences and slopes, and take the crystal field out of a split-off energy by Hopfield's model.", "caveats": ["The real crystal is a cubic spinel that is mostly inverse, with Mg and In mixed on the octahedral sites. This is an ordered model of the wholly inverse one, in Imma, whose a and b axes lie at 45° to the cube's."]}, "notes": ["The DFT code calculated the crystal again in r²SCAN with spin–orbit coupling, self-consistently and with no atom moved.", "The crystal has an inversion, which with time reversal keeps every level twofold, so no band's spins are split."], "structure": {"cell": {"a": 7.662, "b": 7.579, "c": 10.729}, "sites": [["Mg", "4a", 0, 0, 0], ["In", "4c", 0.25, 0.25, 0.25], ["In", "4e", 0, 0.25, 0.6152], ["S", "8h", 0, 0.0121, 0.2417], ["S", "8i", 0.2283, 0.25, 0.0083]], "relaxed_in": "r²SCAN", "starting_structure": "a guess, made by putting its elements into the structure of NiFe2O4 from the Materials Project"}, "values": {"band_gap_with_spin–orbit_coupling_in_r²SCAN_in_eV": 1.52, "split-off_energy_of_the_valence_edge_in_r²SCAN_in_eV": null, "spin_splitting_at_the_valence_edge_in_r²SCAN_in_meV": 0, "linear_coefficient_of_the_valence_edge's_spin_splitting_in_r²SCAN_in_eV_Å": 0, "share_of_Rashba's_pattern_in_the_valence_edge's_spins_in_r²SCAN_in_%": 0, "share_of_the_valence_edge's_spins_on_one_axis_in_r²SCAN_in_%": null, "overall_share_of_the_valence_edge's_spins_on_one_axis_in_r²SCAN_in_%": null, "split-off_energy_of_the_conduction_edge_in_r²SCAN_in_eV": null, "spin_splitting_at_the_conduction_edge_in_r²SCAN_in_meV": 0, "linear_coefficient_of_the_conduction_edge's_spin_splitting_in_r²SCAN_in_eV_Å": 0, "share_of_Rashba's_pattern_in_the_conduction_edge's_spins_in_r²SCAN_in_%": 0, "share_of_the_conduction_edge's_spins_on_one_axis_in_r²SCAN_in_%": null, "overall_share_of_the_conduction_edge's_spins_on_one_axis_in_r²SCAN_in_%": null, "valley_splitting_of_the_valence_edge_in_r²SCAN_in_meV": 0}, "notes_on_the_results": {"notes": ["Band gap with the coupling: 1.52 eV, direct, at Γ, against 1.52 eV without it.", "Without the coupling, neither edge is a threefold level that lies clear of the other bands, so no split-off energy is given."]}, "run_times": {"this_calculation": ["r²SCAN+SOC single point with band energies (14 atoms, 3×3×3 k-mesh, with a search for the band edges over many further k-points): 6 s on 16 vCPUs (AMD EPYC)."]}}